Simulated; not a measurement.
{"formula": "CsFe(HPO4)F2", "space_group": "C222_1", "property": "orbital make-up of the electronic states", "method": {"name": "r²SCAN+U (U = 2.5 eV on Fe), with Löwdin's projections of the states", "program": "our DFT code", "known_error": "In our tests on eleven compounds of Cr to Ni, VASP's U, which acts on other orbitals than our DFT code's, gave the d states 1 to 9 points more of the valence edge, in one made the lowest empty state another band's, and moved the d states' centre up by up to 0.4 eV and the anion's p down by up to 0.6 in the five where those were compared, while another choice of orbitals often changes a share by 10 to 60% of itself."}, "notes": ["Our DFT code projects the states on free atoms' orbitals, made orthogonal by Löwdin's method, and our own script averages over energy, so counts and shares are approximate.", "A shell's centre is the mean energy of the middle 80% of its filled states, over all its element's atoms, and its marks are the means around their 10% and 90% points. Its count includes its share of the bonds, so a formally empty shell has one too.", "What a shell has below the lowest energy that is counted, as in the 2s bands of N, O and F, is left out, so its count can be short.", "Energies are from the valence-band top, and states are counted down to −12 eV, or −17 for Cs 5p. A shell may have gaps between its marks, so its centre is a mean and needn't be a level. Weight in a distant band can pull a mark far out, and the centre too.", "The U lowers the filled states of the shell that it acts on and raises the empty ones, so these figures depend on its size.", "The shares of the highest filled and the lowest empty state are means over any states that are degenerate with them. Those within 0.3 eV can differ, since a flatter band nearby can outweigh that state.", "The rest of the states lies in shells that aren't named, such as most elements' outer s, or in no orbital, as between the atoms. Most metals' empty p shells aren't projected on, so their neighbours' counts and shares take in part of that weight.", "The empty d shell of Cs isn't projected on, so the other atoms' shares take in part of that weight.", "These states are calculated without spin–orbit coupling, which would split Cs 5p.", "The remaining notes are on the crystal's structure and ground state.", "In our tests on oxides, the gap in r²SCAN with a U missed measured ones by 0.5 eV on average, and was about as often too wide as too narrow.", "r²SCAN+U can choose the wrong magnetic order, or give one to a crystal that really has none."], "values": {"filled_shells": {"Cs 5p": {"electrons_per_atom": 6.0, "centre_eV": -5.58, "lower_mark_eV": -5.9, "upper_mark_eV": -4.5}, "Fe 3d": {"electrons_per_atom": 5.5, "centre_eV": -5.55, "lower_mark_eV": -7.1, "upper_mark_eV": -1.8}, "H 1s": {"electrons_per_atom": 0.3, "centre_eV": -7.26, "lower_mark_eV": -8.6, "upper_mark_eV": -4.0}, "P 3p": {"electrons_per_atom": 1.1, "centre_eV": -4.95, "lower_mark_eV": -7.2, "upper_mark_eV": -2.2}, "O 2p": {"electrons_per_atom": 5.1, "centre_eV": -2.63, "lower_mark_eV": -6.8, "upper_mark_eV": -0.3}, "F 2p": {"electrons_per_atom": 5.7, "centre_eV": -2.74, "lower_mark_eV": -5.0, "upper_mark_eV": -1.5}}, "shares_within_0.3_eV_of_the_valence_band_top_percent": {"O 2p": 84, "Fe 3d": 7, "F 2p": 6, "the rest": 2}, "shares_within_0.3_eV_of_the_conduction_band_bottom_percent": {"Fe 3d": 91, "O 2p": 4, "F 2p": 3, "the rest": 1}, "shares_of_the_highest_filled_state_percent": {"O 2p": 83, "Fe 3d": 8, "F 2p": 7, "the rest": 2}, "shares_of_the_lowest_empty_state_percent": {"Fe 3d": 92, "O 2p": 4, "F 2p": 3, "the rest": 1}}, "structure": {"cell": {"a": 9.799, "b": 11.77, "c": 9.921}, "sites": [["Cs", "4a", 0.2307, 0, 0], ["Cs", "4b", 0, 0.2643, 0.25], ["Fe", "8c", 0.127, 0.3645, 0.8837], ["H", "8c", 0.1236, 0.0286, 0.6296], ["P", "8c", 0.1388, 0.2107, 0.6106], ["O", "8c", 0.044, 0.2976, 0.5456], ["O", "8c", 0.0662, 0.0923, 0.5948], ["O", "8c", 0.1646, 0.2353, 0.7597], ["O", "8c", 0.2255, 0.291, 0.0342], ["F", "4a", 0.5939, 0, 0], ["F", "4b", 0, 0.5592, 0.25], ["F", "8c", 0.2171, 0.0603, 0.3047]], "relaxed_in": "r²SCAN+U (U = 2.5 eV on Fe)", "starting_structure": "a calculated one from the Materials Cloud three-dimensional crystals database, as copied in the data set Massive Atomic Diversity"}, "ground_state": {"method": "r²SCAN+U", "program": "our DFT code", "energy_above_hull_meV_per_atom": 0, "magnetic_order": "antiferromagnetic"}, "notes_on_the_results": {"notes": ["The highest energy at which Cs 5p holds most of the states is −5.35 eV, with no empty range between that and the next filled states."]}, "run_times": {"this_property": ["Our DFT code, r²SCAN+U single point with density of states (80 atoms, 3×3×3 k-mesh, 180-point k-mesh for the density of states, spin-polarised): 15 min on 16 vCPUs (AMD EPYC)."]}}